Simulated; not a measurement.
{"step": "Si–H + HF → Si–F + H₂", "site": "a dangling bond on Si, backed by two N and one O", "place": "4.1 Å into the amorphous Si₄O₅N₂ from interface 1, Si(001) under Si₄O₅N₂", "stack": "Si₄O₅N₂ on Si(001)", "series": ["a molecule that takes the H off one passivated site (at H148, a dangling bond on Si, backed by two N and one O) in a stack of Si₄O₅N₂ on Si(001), by the molecule", "the step X–H + HF → X–F + H₂ (X is the site's own atom), at the dangling bonds in a stack of Si₄O₅N₂ on Si(001)"], "model": "The clean cell has 236 atoms and is 11.5 × 11.5 Å in the plane. It repeats 18 Å of Si and 11 Å of amorphous Si₄O₅N₂, with no vacuum. In the plane the Si has r²SCAN's lattice constant (a = 5.444 Å). The film is one small, fully bonded network of about 2.4 g/cm³, which stands in for the glass. The channel's atoms with one, two and three bonds to O or N number 4, 4 and 1 at interface 1, and 4, 5 and 3 at interface 2. The cell is one of 48 networks that were annealed by switching bonds under a model of springs, with six H atoms on chosen sorts of site. The learned potential PET-MAD relaxed the lowest, and r²SCAN chose among eight for a low energy, a clean gap, a small field in the channel and a usual density. The cell was aged until 47 anneals and pushes with PET-MAD proposed nothing that r²SCAN put 0.01 eV lower. r²SCAN then relaxed its atoms and its period. A real interface has many local structures, and this is only one.", "method": "Plane-wave PAW DFT in our DFT code, with waves that fade out about a cutoff of 510 eV and end at 561, the one k-point (¼, ¼, ¼) and 0.01 eV of Gaussian smearing. A model of springs sketched routes for this step, with its possible partners and the sides from which they meet. A learned potential followed those, and proposed 2 routes. The meta-GGA r²SCAN took a single point at each one's top, and relaxed the ends of each, with all atoms free in a fixed lattice. It ran a climbing-image nudged elastic band of five inner images on 1 of them. The screened hybrid HSE06 then relaxed that route's ends and band again. The values in the double range-separated hybrid HISS are single points on HSE06's structures. The values in r²SCAN+rVV10 and the GGA RPBE are single points on r²SCAN's structures. The periodic images of each stage's fitted dipole are removed by this study's own model of layered dielectrics. Every functional's start, top and end were solved with a search for lower electronic states. This is one step at one site of one model, and another mechanism can be lower. The energies have no vibrations, tunnelling or temperature.", "known_errors": "Against 10 measured activation energies of H₂'s reaction with dangling bonds and of the H's loss, with zero-point terms, HSE06 was 0.35 eV off on average (16% of their size). That missed our marks, but beat predicting no change between like cases. The others' mean misses were: HISS 0.36 eV (17%), r²SCAN 0.39 eV (18%). At the Si and Ge of a channel, its barriers counted from H₂ in the gas were on average 0.33 eV too low (21%), and its energies to free an H atom 0.48 eV too high (18%). Some of the measured barriers count from H₂ dissolved in the oxide, which could move that first error by 0.1 eV (6%) either way. Those are all in Si, SiGe, SiC or SiO₂, and no other material's, passivant's or step's energy was checked. In 162 cases drawn at random, a wider search from another seed found a top over 0.1 eV lower in r²SCAN for 11, by up to 1.05 eV (65% of its barrier). In 124 cases, VASP's r²SCAN barrier on the same structures differed by 0.01 eV on average (0.9%). A site alone was relaxed once from the clean stack's structure, with no search for lower forms. ", "notes": ["In HSE06 and r²SCAN the program warned that an end may lie above its minimum, which would make the barrier from it too low.", "In HSE06 the path passes a well of at least 0.96 eV, so it is more than one step, and only one of its tops was climbed.", "In HSE06 the path dips at least 0.09 eV under its end on that side of the top, so the barrier from that dip is higher.", "In r²SCAN the path passes a well of at least 0.30 eV, so it is more than one step, and only one of its tops was climbed.", "In r²SCAN another route's end, with the products placed otherwise, lies 0.13 eV under this one's, so the barrier from there is that much higher."], "conventions": "The reaction energy is the end's less the start's. Each is this route's own local minimum, with the reactants or the products side by side, and their lowest form can lie well under it. Atoms keep their numbers in the clean stack, but for added ones and the site's own H, which follow those, and z runs across the layers. Each near atom is given in one periodic image, so a bond may cross the cell's edge. An IAO charge is an atom's charge in our DFT code's intrinsic atomic orbitals.", "bonds_in_HSE06": {"broken": ["Si147–H237", "F238–H239"], "formed": ["Si147–F238", "H237–H239"]}, "barrier_eV": {"HSE06": 1.12, "HISS": 1.19, "r²SCAN": 1.04, "r²SCAN+rVV10": 1.06, "RPBE": 1.04}, "reverse_barrier_eV": {"HSE06": 1.85, "HISS": 2.01, "r²SCAN": 1.89, "r²SCAN+rVV10": 1.9, "RPBE": 1.67}, "reaction_energy_eV": {"HSE06": -0.73, "HISS": -0.82, "r²SCAN": -0.84, "r²SCAN+rVV10": -0.84, "RPBE": -0.63}, "eV over the neutral passivated site alone and HF in the gas": {"start": {"HSE06": -0.16, "HISS": -0.19, "r²SCAN": -0.37, "r²SCAN+rVV10": -0.54, "RPBE": 0.14}, "top": {"HSE06": 0.96, "HISS": 0.99, "r²SCAN": 0.67, "r²SCAN+rVV10": 0.52, "RPBE": 1.18}, "end": {"HSE06": -0.89, "HISS": -1.02, "r²SCAN": -1.22, "r²SCAN+rVV10": -1.38, "RPBE": -0.49}}, "eV over the neutral passivated site alone and H₂ in the gas": {"start": {"HSE06": 0.9, "HISS": 0.95, "r²SCAN": 0.93, "r²SCAN+rVV10": 0.82, "RPBE": 1.04}, "top": {"HSE06": 2.02, "HISS": 2.14, "r²SCAN": 1.97, "r²SCAN+rVV10": 1.88, "RPBE": 2.07}, "end": {"HSE06": 0.17, "HISS": 0.13, "r²SCAN": 0.09, "r²SCAN+rVV10": -0.02, "RPBE": 0.4}}, "reaction_energy_between_the_separated_parts_eV": {"HSE06": -1.06, "HISS": -1.14, "r²SCAN": -1.3, "r²SCAN+rVV10": -1.36, "RPBE": -0.9}, "agreement_of_the_functionals": {"spread_of_the_barrier": "0.15 eV, or 13% of HSE06's barrier", "all_give_the_reaction_energy_one_sign": true}, "paths": {"HSE06": {"distance_along_it_angstrom": [0.0, 2.77, 5.4, 7.28, 10.15, 11.94, 14.79], "uncorrected_energy_eV": [0.0, 1.12, -0.82, 0.14, -0.36, -0.7, -0.73], "lengths_angstrom": {"Si147–H237": [1.46, 1.63, 2.47, 1.94, 2.83, 3.55, 3.21], "Si147–F238": [3.01, 2.03, 1.6, 1.65, 1.61, 1.6, 1.6], "H237–H239": [3.51, 0.96, 0.74, 0.77, 0.74, 0.74, 0.74], "F238–H239": [0.94, 1.23, 3.54, 2.38, 2.48, 2.97, 3.09]}}, "r²SCAN": {"distance_along_it_angstrom": [0.0, 2.74, 5.07, 5.5, 8.45, 10.66, 12.99], "uncorrected_energy_eV": [0.0, 1.04, -0.43, -0.14, -0.2, -0.76, -0.84], "lengths_angstrom": {"Si147–H237": [1.46, 1.63, 2.33, 2.15, 2.61, 3.24, 3.18], "Si147–F238": [2.97, 2.06, 1.61, 1.62, 1.63, 1.6, 1.6], "H237–H239": [3.47, 0.95, 0.74, 0.75, 0.74, 0.74, 0.74], "F238–H239": [0.95, 1.25, 3.27, 2.96, 2.6, 2.86, 3.1]}}}, "hydrogen's_vibrations_in_r²SCAN": {"moving_atoms_with_all_others_held": ["H237", "H239"], "harmonic_modes_per_cm": {"start": [675, 738, 776, 1059, 2286, 3390], "top": ["662i", 769, 1163, 1282, 1805, 2122], "end": [232, 260, 329, 417, 475, 4435]}, "zero_point_energy_to_add_eV": {"barrier": {"H": -0.111, "D": -0.078}, "reverse_barrier": {"H": 0.062, "D": 0.044}, "reaction_energy": {"H": -0.172, "D": -0.122}}}, "rates": {"about": "Estimates as (kT/h) exp(−barrier/kT), with any zero-point term above, and with no entropy or tunnelling. They are for atoms that already lie as at that end, so the supply of a reactant isn't in them. A barrier under 0.15 eV has none, nor has a path with no top between its ends, or an end that is held or that lies over a dip. The isotope ratio is from the harmonic partition functions of the modes above. An error of 0.1 eV is a factor of 18 at 125 °C, and of 6 at 400 °C.", "forward at 125 °C": {"log10_per_second": {"HSE06": 0.1, "HISS": -0.7, "r²SCAN": 1.2, "r²SCAN+rVV10": 0.9, "RPBE": 1.2}, "spread_in_decades": 1.9, "rate_over_that_with_D_for_every_moving_H": 3.0}, "forward at 400 °C": {"log10_per_second": {"HSE06": 5.6, "HISS": 5.1, "r²SCAN": 6.2, "r²SCAN+rVV10": 6.0, "RPBE": 6.2}, "spread_in_decades": 1.1, "rate_over_that_with_D_for_every_moving_H": 2.2}, "reverse at 125 °C": {"log10_per_second": {"HSE06": -11.3, "HISS": -13.3, "r²SCAN": -11.8, "r²SCAN+rVV10": -11.9, "RPBE": -9.0}, "spread_in_decades": 4.3, "rate_over_that_with_D_for_every_moving_H": 1.4}, "reverse at 400 °C": {"log10_per_second": {"HSE06": -1.2, "HISS": -2.4, "r²SCAN": -1.5, "r²SCAN+rVV10": -1.5, "RPBE": 0.2}, "spread_in_decades": 2.6, "rate_over_that_with_D_for_every_moving_H": 1.7}}, "electrons_in_HSE06": {"gap of Si, eV": 1.13, "start": {"iao_charges": {"H237": -0.19, "F238": -0.5, "H239": 0.46, "Si147": 1.41}}, "top": {"iao_charges": {"H237": -0.12, "F238": -0.54, "H239": 0.29, "Si147": 1.56}}, "end": {"iao_charges": {"H237": 0.01, "F238": -0.55, "H239": -0.01, "Si147": 1.73}}}, "ends_in_HSE06": {"start": [{"atom": "H237", "bonds_angstrom": {"Si147": 1.462}}, {"atom": "F238", "bonds_angstrom": {"H239": 0.943}}, {"atom": "H239", "bonds_angstrom": {"F238": 0.943}}, {"atom": "Si147", "bonds_angstrom": {"H237": 1.462, "O186": 1.628, "N140": 1.724, "N132": 1.805}, "bond_angles_degrees": [87.6, 103.6, 104.2, 111.9, 114.1, 134.3]}], "end": [{"atom": "H237", "bonds_angstrom": {"H239": 0.742}}, {"atom": "F238", "bonds_angstrom": {"Si147": 1.598}}, {"atom": "H239", "bonds_angstrom": {"H237": 0.742}}, {"atom": "Si147", "bonds_angstrom": {"F238": 1.598, "O186": 1.617, "N140": 1.702, "N132": 1.777}, "bond_angles_degrees": [89.4, 100.5, 101.3, 112.1, 117.6, 134.9]}]}, "near_atoms_in_HSE06_angstrom": {"start": {"H239": [-1.94, 1.43, 0.86], "H237": [0.66, -0.67, -0.2], "F238": [-1.0, 1.51, 0.84], "Si147": [1.61, 0.44, -0.2], "O209": [0.23, -1.23, 2.09], "O186": [1.75, 0.84, 1.37], "N132": [1.22, 1.35, -1.7], "N134": [-1.21, 0.33, -2.35], "Si155": [-1.26, -1.85, 1.89], "O212": [-1.73, -2.35, 0.39], "Si183": [1.32, -0.14, 2.63], "N140": [3.11, 0.0, -0.94], "N139": [1.3, -1.26, -2.67], "Si118": [-0.41, -1.21, -2.93], "O200": [-2.25, -0.67, 2.39], "Si163": [2.28, 0.16, -2.49], "O191": [-0.93, 3.17, -1.37], "H144": [-1.03, 3.53, 1.48], "O192": [-3.58, 1.22, 1.25], "O202": [-3.65, 1.32, -1.39], "O198": [2.62, -0.95, 3.16], "Si152": [-3.36, 0.45, 2.69], "O215": [3.14, -3.01, -1.47], "Si154": [-4.55, 1.49, -0.04], "N143": [-1.41, 4.29, 2.03], "O210": [-2.87, 1.58, 3.71], "O194": [0.96, -4.66, 2.07], "Si175": [4.74, -2.98, -1.2], "O218": [5.03, -3.47, 0.33], "Si170": [2.43, -5.23, 2.42], "N141": [3.1, -4.13, 3.56], "O190": [3.36, -5.31, 1.1]}, "top, those over 0.1 Å from the start": {"H239": [0.0, 0.0, 0.0], "F238": [-0.31, 1.14, 0.32], "Si147": [1.6, 0.68, -0.19], "O186": [1.89, 0.77, 1.4], "H144": [-1.12, 3.44, 1.49], "O192": [-3.67, 1.24, 1.3]}, "end, those over 0.1 Å from the start": {"H239": [2.67, -2.32, 1.3], "H237": [2.33, -2.54, 0.68], "F238": [0.53, -0.7, -0.24], "O209": [0.21, -1.25, 2.19], "O192": [-3.67, 1.26, 1.3]}}, "run_times": ["r²SCAN relaxation in our DFT code (236 atoms): 60 s on 16 vCPUs (AMD EPYC).", "r²SCAN single point with a search for lower states in our DFT code, 5 runs (236 to 238 atoms): 93 to 158 s each on 16 vCPUs (AMD EPYC, Intel Xeon).", "sketches of the reaction's routes from a model of springs: 3 s on 2 vCPUs (Intel Xeon).", "searches for saddles and their ends with a learned potential, and not DFT (238 atoms): 166 s on one shared H100.", "r²SCAN single point in our DFT code, 2 runs (238 atoms): 62 to 84 s each on 16 vCPUs (Intel Xeon).", "r²SCAN relaxation of a reaction's end in our DFT code, 5 runs (236 to 238 atoms): 102 to 977 s each on 16 vCPUs (AMD EPYC 9755, Intel Xeon).", "r²SCAN elastic band in our DFT code (238 atoms): 2,322 s on 16 vCPUs (AMD EPYC).", "HSE06 relaxation in our DFT code (236 atoms): 245 s on 16 vCPUs (AMD EPYC).", "HSE06 single point with a search for lower states in our DFT code (236 atoms): 29 s on one H200.", "HSE06 relaxation of a reaction's end in our DFT code (238 atoms): 232 s on 16 vCPUs (AMD EPYC).", "HSE06 relaxation of a reaction's end in our DFT code (238 atoms): 13 s on one H100.", "HSE06 elastic band in our DFT code (238 atoms): 117 s on one H100.", "HSE06 single point with a search for lower states in our DFT code, 3 runs (238 atoms): 30 to 34 s each on one H100.", "HSE06 relaxation of a reaction's end in our DFT code (236 atoms): 13 s on one H200.", "HSE06 single point with a search for lower states in our DFT code (236 atoms): 1,547 s on 32 vCPUs (Intel Xeon).", "HISS single point with a search for lower states in our DFT code, 3 runs (238 atoms): 48 to 49 s each on one H100.", "HISS single point with a search for lower states in our DFT code (236 atoms): 48 s on one H200.", "HISS single point with a search for lower states in our DFT code (236 atoms): 544 s on 32 vCPUs (AMD EPYC).", "RPBE single point with a search for lower states in our DFT code, 5 runs (236 to 238 atoms): 75 to 167 s each on 16 vCPUs (AMD EPYC, Intel Xeon).", "r²SCAN+rVV10 single point with a search for lower states in our DFT code, 5 runs (236 to 238 atoms): 123 to 316 s each on 16 vCPUs (AMD EPYC, Intel Xeon, Intel Xeon 6975P-C).", "r²SCAN displacements of hydrogen in our DFT code, 3 runs (238 atoms): 259 to 915 s each on 16 vCPUs (AMD EPYC, Intel Xeon)."]}